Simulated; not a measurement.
{"material": "monolayer MoS₂ on TiSe₂", "family": "contacts to monolayer semiconductors", "design": {"channel": "MoS2", "contact": "TiSe2", "face": null}, "system": "monolayer MoS₂ on TiSe₂", "channel": "MoS₂", "contact": "TiSe₂", "contact_structure": "1T", "contact_face": "(0001)", "method": "One unstrained sheet on a slab of the contact, relaxed in r²SCAN+rVV10 by our DFT code, with 0.1 eV of Gaussian smearing, from a structure that the learned potential PET-MAD had chosen and relaxed. The free sheet's HSE06 band edges, with spin–orbit shifts from r²SCAN in VASP, are placed by the electrostatic potential at the sheet's innermost atoms. The values are the cells' weighted mean.", "check_against_measurements": {"summary": "Against published spectra of 18 monolayers on clean conductors (such as those of Bruix et al.), hole barriers were 0.20 eV off (root mean square, and 0.64 at worst), and the change from one channel to another 0.13 eV off, while three monolayer transistors' electron barriers (Xing et al. and Liu et al.) were 0.16 to 0.63 eV under the calculated ones. The change from one contact to another is much less sure: in those spectra it was 0.23 eV off, no better than predicting no change (0.20), and in devices, mostly of thicker flakes that were calculated as one sheet, it was 0.34 eV off against 0.42, a gain that rests on one laboratory's series, with only 5 of 14 large calculated changes measured at half their size or more. One more measured contact gave no result, as its relaxation didn't settle. A later comparison, with one spectrum each of MoSSe, WSSe, PtTe₂, phosphorene, arsenene and PbI₂ (such as that of Sakano et al.), was worse: their hole barriers were 0.38 eV off (0.73 for phosphorene), and a change of channel 0.41 eV, against 0.73 for predicting none. Beyond those, only the dichalcogenides of Mo and W, PtSe₂, InSe and GaSe were compared. The other properties, the metallic compounds and most of the other contacts weren't.", "properties": {"electron barrier": {"bar": "missed, with an error of 0.23 eV in a change of contact in spectra, against 0.20 for predicting no change, though it met the bar in devices and, over all the spectra, for a change of channel", "least_change_taken_as_resolved": "0.45 eV"}, "hole barrier": {"bar": "missed, with an error of 0.23 eV in a change of contact in spectra, against 0.20 for predicting no change, though it met the bar in devices and, over all the spectra, for a change of channel", "least_change_taken_as_resolved": "0.45 eV"}}, "failed": {"a barrier's change between two contacts, against spectra": "an error in a change of 0.23 eV, against a bar of 0.40 and 0.20 for predicting no change, though it beat that against devices"}}, "limits": "This is an ideal, clean and static contact to an undoped sheet, unlike a metal that is evaporated straight onto one. The free sheet's edges are moved rigidly, which leaves out the contact's screening of the gap and the mixing of their states. Barriers read from transistors can be far lower. Only pure Fe, Co and Ni have spin, and no charge density wave is looked for. The sheet can shift one thin slab's work function by up to about 0.3 eV.", "definitions": "The electron barrier is the sheet's conduction edge less the Fermi level, and the hole barrier the Fermi level less its valence edge. The spacing is between the two facing planes of atoms. The work of separation parts the two without letting either relax.", "free_sheet": {"structure": "2H", "lattice_A": [3.172, 3.172], "ionisation_energy_eV": 6.305, "electron_affinity_eV": 4.228}, "values": {"electron_barrier_eV": 1.222, "hole_barrier_eV": 0.855, "work_function_of_slab_underside_eV": 5.524, "vacuum_level_change_on_adding_sheet_eV": -0.07, "rigid_work_of_separation_J_per_m2": 0.28, "spacing_between_outer_planes_A": 3.376}, "cells": [{"contact_thickness": "2 layers", "contact_strains": [0.0148, 0.0148], "area_A2": 78.44, "weight": 0.324, "values": {"electron_barrier_eV": 1.26, "hole_barrier_eV": 0.818, "work_function_of_slab_underside_eV": 5.571, "vacuum_level_change_on_adding_sheet_eV": -0.079, "rigid_work_of_separation_J_per_m2": 0.275, "spacing_between_outer_planes_A": 3.373}, "largest_force_eV_per_A": 0.005, "structure_from_learned_potential": {"cell_A": [[9.517, 0.0, 0.0], [-4.758, 8.242, 0.0], [0.0, 0.0, 29.653]], "symbols": ["Mo", "S", "S", "Mo", "S", "S", "Mo", "S", "S", "Mo", "S", "S", "Mo", "S", "S", "Mo", "S", "S", "Mo", "S", "S", "Mo", "S", "S", "Mo", "S", "S", "Se", "Se", "Se", "Se", "Se", "Se", "Se", "Ti", "Ti", "Ti", "Ti", "Ti", "Ti", "Ti", "Se", "Se", "Se", "Se", "Se", "Se", "Se", "Se", "Se", "Se", "Se", "Se", "Se", "Se", "Ti", "Ti", "Ti", "Ti", "Ti", "Ti", "Ti", "Se", "Se", "Se", "Se", "Se", "Se", "Se"], "positions_A": [[5.632, 4.462, 21.085], [5.631, 6.293, 22.642], [5.631, 6.294, 19.526], [4.046, 7.209, 21.086], [4.04, 9.04, 22.647], [4.042, 9.049, 19.535], [2.456, 9.959, 21.088], [2.457, 11.791, 22.645], [2.465, 11.794, 19.533], [8.806, 4.464, 21.093], [8.805, 6.297, 22.645], [8.811, 6.294, 19.532], [7.217, 7.207, 21.086], [7.216, 9.036, 22.647], [7.21, 9.04, 19.536], [5.629, 9.955, 21.096], [5.632, 11.789, 22.653], [5.635, 11.788, 19.548], [11.98, 4.459, 21.094], [11.979, 6.294, 22.645], [11.982, 6.288, 19.532], [10.394, 7.209, 21.087], [10.389, 9.04, 22.644], [10.39, 9.04, 19.528], [8.803, 9.951, 21.089], [8.807, 11.784, 22.646], [8.804, 11.779, 19.534], [0.014, 0.005, 16.08], [3.41, 1.192, 16.081], [0.682, 3.541, 16.065], [-2.039, 5.892, 16.082], [6.804, 2.36, 16.084], [4.083, 4.728, 16.079], [1.36, 7.074, 16.085], [1.382, 1.554, 14.579], [4.775, 2.733, 14.581], [2.059, 5.092, 14.579], [-0.659, 7.439, 14.583], [-1.347, 3.908, 14.577], [5.458, 6.266, 14.573], [7.497, 0.38, 14.584], [-0.675, 1.968, 13.076], [2.727, 3.149, 13.075], [0.004, 5.505, 13.076], [-2.711, 7.858, 13.074], [6.123, 4.324, 13.072], [3.403, 6.682, 13.075], [5.445, 0.793, 13.08], [0.0, 0.0, 10.008], [3.399, 1.177, 10.008], [0.68, 3.532, 10.008], [-2.039, 5.887, 10.008], [6.798, 2.355, 10.008], [4.079, 4.71, 10.008], [1.36, 7.064, 10.008], [1.36, 1.57, 8.501], [4.758, 2.747, 8.501], [2.039, 5.102, 8.501], [-0.68, 7.457, 8.501], [-1.36, 3.925, 8.501], [5.438, 6.28, 8.501], [7.478, 0.392, 8.501], [-0.68, 1.962, 7.0], [2.719, 3.14, 7.0], [0.0, 5.495, 7.0], [-2.719, 7.849, 7.0], [6.118, 4.317, 7.0], [3.399, 6.672, 7.0], [5.438, 0.785, 7.0]]}, "structure_after_dft": {"cell_A": [[9.517, 0.0, 0.0], [-4.758, 8.242, 0.0], [0.0, 0.0, 29.653]], "symbols": ["Mo", "S", "S", "Mo", "S", "S", "Mo", "S", "S", "Mo", "S", "S", "Mo", "S", "S", "Mo", "S", "S", "Mo", "S", "S", "Mo", "S", "S", "Mo", "S", "S", "Se", "Se", "Se", "Se", "Se", "Se", "Se", "Ti", "Ti", "Ti", "Ti", "Ti", "Ti", "Ti", "Se", "Se", "Se", "Se", "Se", "Se", "Se", "Se", "Se", "Se", "Se", "Se", "Se", "Se", "Ti", "Ti", "Ti", "Ti", "Ti", "Ti", "Ti", "Se", "Se", "Se", "Se", "Se", "Se", "Se"], "positions_A": [[5.631, 4.462, 21.027], [5.632, 6.293, 22.582], [5.631, 6.294, 19.467], [4.047, 7.211, 21.028], [4.04, 9.041, 22.588], [4.042, 9.05, 19.478], [2.456, 9.96, 21.029], [2.457, 11.791, 22.586], [2.464, 11.795, 19.475], [8.807, 4.465, 21.036], [8.808, 6.297, 22.586], [8.812, 6.293, 19.472], [7.218, 7.206, 21.028], [7.218, 9.035, 22.589], [7.209, 9.038, 19.479], [5.629, 9.956, 21.039], [5.634, 11.789, 22.595], [5.636, 11.787, 19.493], [11.981, 4.46, 21.037], [11.981, 6.296, 22.586], [11.983, 6.288, 19.473], [10.395, 7.209, 21.027], [10.39, 9.039, 22.584], [10.389, 9.04, 19.467], [8.802, 9.951, 21.03], [8.808, 11.784, 22.587], [8.802, 11.779, 19.476], [0.013, -0.008, 16.102], [3.412, 1.183, 16.104], [0.68, 3.533, 16.086], [-2.042, 5.885, 16.105], [6.801, 2.351, 16.108], [4.085, 4.721, 16.102], [1.359, 7.068, 16.112], [1.366, 1.568, 14.605], [4.761, 2.748, 14.602], [2.048, 5.107, 14.604], [-0.673, 7.454, 14.604], [-1.358, 3.926, 14.6], [5.445, 6.281, 14.586], [7.483, 0.396, 14.607], [-0.677, 1.96, 13.102], [2.725, 3.141, 13.101], [0.003, 5.499, 13.101], [-2.712, 7.853, 13.097], [6.123, 4.315, 13.095], [3.399, 6.674, 13.098], [5.444, 0.785, 13.103], [0.0, 0.0, 10.057], [3.399, 1.177, 10.057], [0.68, 3.532, 10.057], [-2.039, 5.887, 10.057], [6.798, 2.355, 10.057], [4.079, 4.71, 10.057], [1.36, 7.064, 10.057], [1.36, 1.57, 8.559], [4.758, 2.747, 8.559], [2.039, 5.102, 8.559], [-0.68, 7.457, 8.559], [-1.36, 3.925, 8.559], [5.438, 6.28, 8.559], [7.478, 0.392, 8.559], [-0.68, 1.962, 7.053], [2.719, 3.14, 7.053], [0.0, 5.495, 7.053], [-2.719, 7.849, 7.053], [6.118, 4.317, 7.053], [3.399, 6.672, 7.053], [5.438, 0.785, 7.053]]}}, {"contact_thickness": "2 layers", "contact_strains": [-0.0071, -0.0071], "area_A2": 139.44, "weight": 0.676, "values": {"electron_barrier_eV": 1.204, "hole_barrier_eV": 0.873, "work_function_of_slab_underside_eV": 5.502, "vacuum_level_change_on_adding_sheet_eV": -0.065, "rigid_work_of_separation_J_per_m2": 0.282, "spacing_between_outer_planes_A": 3.377}, "largest_force_eV_per_A": 0.004, "structure_from_learned_potential": {"cell_A": [[12.689, 0.0, 0.0], [-6.345, 10.989, 0.0], [0.0, 0.0, 29.767]], "symbols": ["Mo", "S", "S", "Mo", "S", "S", "Mo", "S", "S", "Mo", "S", "S", "Mo", "S", "S", "Mo", "S", "S", "Mo", "S", "S", "Mo", "S", "S", "Mo", "S", "S", "Mo", "S", "S", "Mo", "S", "S", "Mo", "S", "S", "Mo", "S", "S", "Mo", "S", "S", "Mo", "S", "S", "Mo", "S", "S", "Se", "Se", "Se", "Se", "Se", "Se", "Se", "Se", "Se", "Se", "Se", "Se", "Se", "Ti", "Ti", "Ti", "Ti", "Ti", "Ti", "Ti", "Ti", "Ti", "Ti", "Ti", "Ti", "Ti", "Se", "Se", "Se", "Se", "Se", "Se", "Se", "Se", "Se", "Se", "Se", "Se", "Se", "Se", "Se", "Se", "Se", "Se", "Se", "Se", "Se", "Se", "Se", "Se", "Se", "Se", "Ti", "Ti", "Ti", "Ti", "Ti", "Ti", "Ti", "Ti", "Ti", "Ti", "Ti", "Ti", "Ti", "Se", "Se", "Se", "Se", "Se", "Se", "Se", "Se", "Se", "Se", "Se", "Se", "Se"], "positions_A": [[1.12, 4.662, 21.187], [1.124, 6.489, 22.754], [1.112, 6.499, 19.644], [-0.466, 7.411, 21.208], [-0.462, 9.244, 22.767], [-0.461, 9.244, 19.66], [-2.046, 10.163, 21.207], [-2.048, 12.001, 22.754], [-2.035, 11.989, 19.644], [-3.632, 12.908, 21.187], [-3.634, 14.74, 22.742], [-3.634, 14.739, 19.628], [4.297, 4.663, 21.184], [4.298, 6.493, 22.744], [4.291, 6.495, 19.628], [2.708, 7.406, 21.195], [2.717, 9.24, 22.753], [2.704, 9.234, 19.643], [1.126, 10.155, 21.206], [1.13, 11.996, 22.753], [1.129, 11.98, 19.643], [-0.456, 12.907, 21.194], [-0.461, 14.743, 22.744], [-0.456, 14.735, 19.628], [7.469, 4.667, 21.184], [7.462, 6.497, 22.745], [7.471, 6.505, 19.63], [5.88, 7.412, 21.184], [5.882, 9.244, 22.742], [5.885, 9.246, 19.628], [4.296, 10.157, 21.186], [4.3, 11.992, 22.74], [4.296, 11.985, 19.625], [2.713, 12.904, 21.186], [2.708, 14.739, 22.742], [2.71, 14.74, 19.628], [10.638, 4.666, 21.188], [10.633, 6.493, 22.755], [10.637, 6.509, 19.646], [9.051, 7.417, 21.197], [9.047, 9.249, 22.755], [9.064, 9.254, 19.646], [7.469, 10.164, 21.188], [7.466, 11.996, 22.74], [7.476, 11.995, 19.626], [5.882, 12.907, 21.178], [5.879, 14.735, 22.741], [5.877, 14.744, 19.626], [-0.006, -0.002, 16.192], [3.403, 0.836, 16.186], [0.978, 3.376, 16.193], [-1.452, 5.911, 16.185], [-3.904, 8.441, 16.186], [6.821, 1.693, 16.189], [4.387, 4.226, 16.2], [1.96, 6.769, 16.188], [-0.491, 9.299, 16.171], [10.251, 2.538, 16.193], [7.811, 5.066, 16.2], [5.37, 7.61, 16.2], [2.924, 10.157, 16.187], [1.47, 1.379, 14.658], [4.884, 2.227, 14.661], [2.454, 4.763, 14.664], [0.017, 7.299, 14.652], [-2.437, 9.832, 14.65], [8.306, 3.075, 14.664], [5.868, 5.606, 14.672], [3.431, 8.148, 14.662], [0.985, 10.687, 14.652], [-0.961, 3.917, 14.658], [-3.404, 6.448, 14.661], [6.84, 8.985, 14.662], [10.746, 0.54, 14.659], [-0.49, 1.97, 13.121], [2.925, 2.818, 13.125], [0.492, 5.349, 13.122], [-1.954, 7.881, 13.121], [-4.398, 10.421, 13.121], [6.341, 3.664, 13.131], [3.908, 6.198, 13.132], [1.469, 8.735, 13.122], [5.363, 0.283, 13.121], [9.76, 4.502, 13.125], [7.318, 7.037, 13.13], [4.882, 9.579, 13.125], [8.784, 1.13, 13.122], [0.0, 0.0, 10.068], [3.416, 0.845, 10.068], [0.976, 3.381, 10.068], [-1.464, 5.917, 10.068], [-3.904, 8.453, 10.068], [6.833, 1.691, 10.068], [4.392, 4.227, 10.068], [1.952, 6.763, 10.068], [-0.488, 9.298, 10.068], [10.249, 2.536, 10.068], [7.809, 5.072, 10.068], [5.368, 7.608, 10.068], [2.928, 10.144, 10.068], [1.464, 1.409, 8.533], [4.88, 2.254, 8.533], [2.44, 4.79, 8.533], [0.0, 7.326, 8.533], [-2.44, 9.862, 8.533], [8.297, 3.1, 8.533], [5.856, 5.636, 8.533], [3.416, 8.171, 8.533], [0.976, 10.707, 8.533], [-0.976, 3.945, 8.533], [-3.416, 6.481, 8.533], [6.833, 9.017, 8.533], [10.737, 0.564, 8.533], [-0.488, 1.972, 7.0], [2.928, 2.818, 7.0], [0.488, 5.354, 7.0], [-1.952, 7.89, 7.0], [-4.392, 10.426, 7.0], [6.345, 3.663, 7.0], [3.904, 6.199, 7.0], [1.464, 8.735, 7.0], [5.368, 0.282, 7.0], [9.761, 4.508, 7.0], [7.321, 7.044, 7.0], [4.88, 9.58, 7.0], [8.785, 1.127, 7.0]]}, "structure_after_dft": {"cell_A": [[12.689, 0.0, 0.0], [-6.345, 10.989, 0.0], [0.0, 0.0, 29.767]], "symbols": ["Mo", "S", "S", "Mo", "S", "S", "Mo", "S", "S", "Mo", "S", "S", "Mo", "S", "S", "Mo", "S", "S", "Mo", "S", "S", "Mo", "S", "S", "Mo", "S", "S", "Mo", "S", "S", "Mo", "S", "S", "Mo", "S", "S", "Mo", "S", "S", "Mo", "S", "S", "Mo", "S", "S", "Mo", "S", "S", "Se", "Se", "Se", "Se", "Se", "Se", "Se", "Se", "Se", "Se", "Se", "Se", "Se", "Ti", "Ti", "Ti", "Ti", "Ti", "Ti", "Ti", "Ti", "Ti", "Ti", "Ti", "Ti", "Ti", "Se", "Se", "Se", "Se", "Se", "Se", "Se", "Se", "Se", "Se", "Se", "Se", "Se", "Se", "Se", "Se", "Se", "Se", "Se", "Se", "Se", "Se", "Se", "Se", "Se", "Se", "Ti", "Ti", "Ti", "Ti", "Ti", "Ti", "Ti", "Ti", "Ti", "Ti", "Ti", "Ti", "Ti", "Se", "Se", "Se", "Se", "Se", "Se", "Se", "Se", "Se", "Se", "Se", "Se", "Se"], "positions_A": [[1.121, 4.661, 21.144], [1.125, 6.485, 22.713], [1.108, 6.497, 19.604], [-0.467, 7.411, 21.17], [-0.461, 9.244, 22.729], [-0.462, 9.242, 19.625], [-2.045, 10.164, 21.17], [-2.045, 12.003, 22.712], [-2.033, 11.987, 19.603], [-3.63, 12.908, 21.144], [-3.631, 14.738, 22.696], [-3.635, 14.736, 19.582], [4.298, 4.662, 21.136], [4.3, 6.49, 22.696], [4.287, 6.493, 19.582], [2.706, 7.404, 21.152], [2.72, 9.236, 22.711], [2.7, 9.232, 19.602], [1.128, 10.155, 21.168], [1.134, 11.997, 22.711], [1.131, 11.977, 19.602], [-0.453, 12.908, 21.152], [-0.458, 14.745, 22.696], [-0.454, 14.733, 19.581], [7.47, 4.669, 21.137], [7.46, 6.498, 22.697], [7.471, 6.508, 19.583], [5.879, 7.413, 21.137], [5.881, 9.242, 22.696], [5.882, 9.246, 19.582], [4.296, 10.156, 21.143], [4.302, 11.99, 22.694], [4.296, 11.984, 19.581], [2.715, 12.907, 21.142], [2.708, 14.74, 22.696], [2.712, 14.741, 19.582], [10.637, 4.668, 21.145], [10.63, 6.493, 22.714], [10.636, 6.512, 19.606], [9.05, 7.42, 21.155], [9.045, 9.25, 22.713], [9.065, 9.257, 19.605], [7.467, 10.165, 21.144], [7.467, 11.997, 22.696], [7.477, 11.994, 19.582], [5.883, 12.907, 21.135], [5.879, 14.734, 22.696], [5.876, 14.744, 19.583], [-0.002, -0.004, 16.218], [3.403, 0.836, 16.211], [0.979, 3.374, 16.218], [-1.451, 5.904, 16.209], [-3.904, 8.438, 16.212], [6.824, 1.692, 16.215], [4.389, 4.224, 16.229], [1.963, 6.765, 16.213], [-0.488, 9.296, 16.197], [10.254, 2.533, 16.218], [7.813, 5.062, 16.228], [5.373, 7.608, 16.228], [2.931, 10.154, 16.211], [1.462, 1.403, 14.677], [4.877, 2.252, 14.688], [2.444, 4.786, 14.687], [0.006, 7.322, 14.679], [-2.443, 9.856, 14.679], [8.298, 3.099, 14.687], [5.858, 5.632, 14.697], [3.42, 8.172, 14.686], [0.976, 10.71, 14.679], [-0.97, 3.939, 14.678], [-3.413, 6.472, 14.686], [6.831, 9.011, 14.686], [10.738, 0.564, 14.678], [-0.487, 1.969, 13.145], [2.928, 2.817, 13.153], [0.495, 5.349, 13.15], [-1.952, 7.881, 13.151], [-4.395, 10.419, 13.149], [6.342, 3.663, 13.16], [3.911, 6.197, 13.16], [1.471, 8.734, 13.151], [5.365, 0.282, 13.151], [9.76, 4.502, 13.152], [7.321, 7.035, 13.159], [4.885, 9.576, 13.152], [8.784, 1.128, 13.15], [0.0, 0.0, 10.092], [3.416, 0.845, 10.092], [0.976, 3.381, 10.092], [-1.464, 5.917, 10.092], [-3.904, 8.453, 10.092], [6.833, 1.691, 10.092], [4.392, 4.227, 10.092], [1.952, 6.763, 10.092], [-0.488, 9.298, 10.092], [10.249, 2.536, 10.092], [7.809, 5.072, 10.092], [5.368, 7.608, 10.092], [2.928, 10.144, 10.092], [1.464, 1.409, 8.565], [4.88, 2.254, 8.565], [2.44, 4.79, 8.565], [0.0, 7.326, 8.565], [-2.44, 9.862, 8.565], [8.297, 3.1, 8.565], [5.856, 5.636, 8.565], [3.416, 8.171, 8.565], [0.976, 10.707, 8.565], [-0.976, 3.945, 8.565], [-3.416, 6.481, 8.565], [6.833, 9.017, 8.565], [10.737, 0.564, 8.565], [-0.488, 1.972, 7.028], [2.928, 2.818, 7.028], [0.488, 5.354, 7.028], [-1.952, 7.89, 7.028], [-4.392, 10.426, 7.028], [6.345, 3.663, 7.028], [3.904, 6.199, 7.028], [1.464, 8.735, 7.028], [5.368, 0.282, 7.028], [9.761, 4.508, 7.028], [7.321, 7.044, 7.028], [4.88, 9.58, 7.028], [8.785, 1.127, 7.028]]}}], "run_times": ["starting structure from the learned potential PET-MAD, 2 runs (69 to 126 atoms): 21 to 49 s each on 16 vCPUs (AMD EPYC).", "r²SCAN+rVV10 relaxation in our DFT code (69 atoms): 336 s on 16 vCPUs (AMD EPYC).", "r²SCAN+rVV10 single point in our DFT code, 2 runs (69 to 126 atoms): 103 to 210 s each on 60 vCPUs (AMD EPYC).", "r²SCAN+rVV10 single points on the whole and its two parts in our DFT code (69 atoms): 100 s on 16 vCPUs (AMD EPYC).", "r²SCAN+rVV10 relaxation in our DFT code (126 atoms): 778 s on 60 vCPUs (AMD EPYC).", "r²SCAN+rVV10 single points on the whole and its two parts in our DFT code (126 atoms): 242 s on 60 vCPUs (AMD EPYC)."]}